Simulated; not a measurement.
{"formula": "Rb2LiCaBr5", "space_group": "Cmc2_1", "property": "band gap", "method": {"name": "HSE06, without phonons or spin–orbit coupling, but for the values that name the coupling", "program": "dft"}, "notes": ["The change that spin–orbit coupling makes to the gap is from HSE06 made self-consistent with it."], "values": {"band_gap_eV": 5.59, "gap_type": "direct", "valence_top_at": "Γ", "conduction_bottom_at": "Γ", "least_direct_gap_eV": 5.59, "band_gap_with_spin_orbit_eV": 5.46, "least_direct_gap_with_spin_orbit_eV": 5.46}, "structure": {"cell": {"a": 4.388, "b": 19.257, "c": 13.742}, "sites": [["Rb", "4a", 0, 0.108, 0], ["Rb", "4a", 0, 0.1282, 0.3687], ["Li", "4a", 0, 0.4468, 0.2434], ["Ca", "4a", 0, 0.2048, 0.6657], ["Br", "4a", 0, 0.055, 0.6501], ["Br", "4a", 0, 0.2883, 0.0258], ["Br", "4a", 0, 0.3117, 0.3071], ["Br", "4a", 0, 0.3509, 0.6813], ["Br", "4a", 0, 0.5017, 0.4023]], "relaxed_in": "r²SCAN+rVV10", "starting_structure": "a calculated one from the Alexandria database"}, "ground_state": {"method": "r²SCAN+rVV10", "program": "dft", "energy_above_hull_meV_per_atom": 9, "band_gap_eV": 4.94, "magnetic_order": "none"}, "notes_on_the_results": {"on_the_method": {"known_error": "In our tests on ten ionic halides to which it gave 4 to 6 eV, HSE06 was 1.1 to 2.6 eV narrower than the measured band gap."}}, "run_times": {"this_property": ["HSE06 single point with band energies (18 atoms, 10 k-points, bands at 4 k-points): 31 s on 16 vCPUs (Intel Xeon).", "r²SCAN+SOC single point with band energies (18 atoms, 10 k-points, with a search for the band edges over many further k-points): 47 s on 16 vCPUs (Intel Xeon).", "HSE06+SOC single point with band energies (18 atoms, 10 k-points, bands at 1 k-point): 2.4 min on 32 vCPUs (Intel Xeon).", "r²SCAN single point, 2 runs (18 atoms): 16 s (20 k-points) and 42 s (80 k-points) on 4 vCPUs (Intel Xeon).", "r²SCAN single point with band energies (18 atoms, 20 k-points, bands at 54 k-points): 30 s on 16 vCPUs (Intel Xeon).", "r²SCAN single point with band energies (18 atoms, 20 k-points, bands at 10 k-points): 29 s on 4 vCPUs (Intel Xeon).", "Together these used 1.9 vCPU-hours."]}}